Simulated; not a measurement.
{"formula": "Nb3Co8Zn", "space_group": "R3m", "property": "magnetocrystalline anisotropy and orbital moments", "method": {"name": "r²SCAN with spin–orbit coupling, in the projected form, by second variation, summed by tetrahedra, without the spins' canting", "program": "dft", "known_error": "On 20 ferromagnetic metals in our tests, given their measured structures and orders, it had the measured easy direction for 16 and the anisotropy constant within a factor of two for 10, but another order can reverse its sign. r²SCAN has no unique form for spins that can tilt. On 60 random magnets with small cells, in the DFT code but with smearing, older PAW data and coarser k-meshes, the spin–orbit part in its multicollinear form, which we trust less, differed from the projected form's by a median of 21%, and had the other sign for 6."}, "notes": ["The anisotropy is for 0 K, and includes the dipolar energy. We haven't tested the orbital moments against measurements.", "An element's sites are numbered as they come in the structure.", "The remaining notes are on the crystal's structure and ground state.", "r²SCAN puts the magnetic metals Cr, Fe and Co too low in energy beside many of their compounds, so one that has been made can seem unstable, most of all where that element is among its competing phases.", "r²SCAN can give a metal moments that are too large, or that the real one lacks, and can choose the wrong order."], "caution": "Some of these results are doubtful; see the notes after them.", "structure": {"cell": {"a": 4.757, "c": 23.328}, "sites": [["Nb", "3a", 0, 0, 0], ["Nb", "3a", 0, 0, 0.1251], ["Nb", "3a", 0, 0, 0.5026], ["Co", "3a", 0, 0, 0.3137], ["Co", "3a", 0, 0, 0.8136], ["Co", "9b", 0.1673, 0.8327, 0.3958], ["Co", "9b", 0.1658, 0.8342, 0.8976], ["Zn", "3a", 0, 0, 0.6271]], "relaxed_in": "r²SCAN", "starting_structure": "a calculated one from the Alexandria database"}, "values": {"anisotropy_constant_MJ_per_m3": 0.14, "anisotropy_energy_meV_per_magnetic_atom": 0.017, "easy_axis": "c", "direction_is_clear_of_the_k_point_error": false, "spin_magnetisation_T": 0.95, "orbital_moments_μB": {"spins along c": {"Nb1": -0.016, "Nb2": 0.004, "Nb3": 0.013, "Co1": 0.079, "Co2": 0.104, "Co3": 0.069, "Co4": 0.079}, "spins along a": {"Nb1": -0.007, "Nb2": -0.002, "Nb3": 0.018, "Co1": 0.068, "Co2": 0.074, "Co3": 0.083, "Co4": 0.082}}}, "ground_state": {"method": "r²SCAN", "program": "dft", "energy_above_hull_meV_per_atom": 53, "magnetic_order": "ferromagnetic"}, "notes_on_the_results": {"notes": ["Spin–orbit coupling is added to the collinear state by second variation. In r²SCAN the spin moments within atomic spheres are Nb1 −0.24, Nb2 0.33, Nb3 0.06, Co1 1.58, Co2 1.60, Co3 1.61, Co4 1.72, Zn −0.03 μB. The magnetic atoms are taken to be those of Co1, Co2, Co3 and Co4.", "The easy axis comes out as c. Spins at right angles to it, along a, cost 0.0170 meV per magnetic atom more, so K = 0.143 MJ/m³, to within about 0.098 from the k-points and how they are summed. K is too near its error, so which direction is easier isn't settled.", "In meV per magnetic atom, the energy along a less that along c is made of −0.0052 from spin–orbit coupling in second variation with smearing, +0.0232 from removing the smearing and −0.0009 from the dipolar fields between the atoms (without a sample's shape). Half the change in each element's spin–orbit energy is Nb −0.0187, Co +0.0086, Zn +0.0040. That splits what two elements cause together equally between them, and would add up to the first part if second order were exact. The shares leave out what removing the smearing adds, so they are at best a rough guide to which element causes the anisotropy.", "Orbital moments are means over a site's atoms, projected on orthogonalised (Löwdin) atomic orbitals, in second variation, and positive where parallel to the atom's spin.", "The anisotropy field 2|K|/M would be 0.380 T and the hardness 0.45, but no field, magnetic hardness or energy product is given as a value, since K's sign isn't settled.", "The elements' parts nearly cancel, so second variation may be far off a self-consistent result.", "The dipolar part is summed over the spin density of the run without spin–orbit coupling. It leaves out each atom's field on itself, taking an atom to be all the points that lie nearest to it.", "In its projected form, r²SCAN sees the spin density only along the direction that is being tested, so a tilt of the spins away from that direction has no exchange field. Symmetry lets the spins cant when they lie along some of these directions. The projected form leaves out the energy of that canting, which can exceed the whole anisotropy, and reverse its sign.", "The finest k-mesh has 6,912 points. The directions' energies are summed on it by tetrahedra, which have no smearing but converge more slowly with the k-mesh. The density, the spin and orbital moments and the elements' shares have a Gaussian smearing of 0.1 eV. The PAW data and the cutoff, of 561 eV, are the defaults of the DFT code."]}, "run_times": {"this_property": ["r²SCAN single point (12 atoms, 256 k-points, spin-polarised): 40 s on 8 vCPUs (Intel Xeon).", "NumPy and SciPy, dipolar sum over the spin density: 7 s on 8 vCPUs (Intel Xeon).", "r²SCAN single point with force-theorem magnetic anisotropy, continued from the converged state, 2 runs (12 atoms, 256 k-points, spin-polarised): 5.5 min (2,048-point k-mesh for the non-self-consistent bands) and 11 min (6,912-point k-mesh for the non-self-consistent bands) on 8 vCPUs (Intel Xeon).", "Together these used 2.3 vCPU-hours."]}}